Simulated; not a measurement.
{"formula": "Be", "space_group": "P6_3/mmc", "property": "relaxed structure and ground state", "method": {"name": "optB86b-vdW", "program": "VASP 6.6.1", "in_general": "The crystal is relaxed with density functional theory in VASP, a plane-wave PAW code, using optB86b-vdW, a nonlocal van der Waals functional, with spin. DFT starts from a learned potential's guess (PET-MAD or PET-OMat) where that lies near the starting structure, and from the starting structure too where the guess goes far. A few collinear magnetic orders are tried wherever a moment survives, and the relaxation keeps the starting symmetry unless such an order lowers it. All this is at 0 K, for perfectly ordered crystals, without zero-point energy, spin–orbit coupling or a Hubbard U. VASP gives the energies, forces and stresses, and our own optimiser moves the atoms and the cell, with the stress corrected for the finite cutoff."}, "values": {"volume_Å3_per_atom": 7.9, "density_g_per_cm3": 1.89, "formation_energy_eV_per_atom": 0.0, "band_gap_eV": 0.0, "magnetic_order": "none"}, "structure": {"cell": {"a": 2.265, "c": 3.555}, "sites": [["Be", "2c", "1/3", "2/3", 0.25]], "relaxed_in": "optB86b-vdW", "starting_structure": "a measured one from the Crystallography Open Database", "before_relaxation": {"space_group": "P6_3/mmc", "cell": {"a": 2.285, "c": 3.584}, "sites": [["Be", "2c", "1/3", "2/3", 0.25]]}}, "measured": ["Measured at an unlisted temperature: a = 2.285 Å and c = 3.584 Å (Acta Crystallographica, Section B 40, 169, 1984; COD 9017314). The relaxed volume is 2.5% smaller."], "notes_on_the_results": {"notes": ["Relaxed Be: space group P6_3/mmc, 2 atoms in the primitive cell, 7.90 Å³ per atom, 1.89 g/cm³", "Neighbours: Be has 12 Be (6 at 2.21 and 6 at 2.27 Å) [anticuboctahedron].", "Formation energy: 0.000 eV per atom, from hcp Be (space group P6_3/mmc).", "Magnetism: no moments survive from a start with parallel spins.", "Band gap (optB86b-vdW): none, so it is a metal. Its electrons could fill whole bands, but these overlap the next by at least 1.91 eV. The density of states at the Fermi level, averaged over about 0.1 eV, is 0.06 per eV per atom."]}, "run_times": {"this_calculation": ["VASP, optB86b-vdW single point (2 atoms, 320 k-points, spin-polarised, light settings): 23 s on 16 vCPUs (Intel Xeon).", "The learned potential PET-OMat, finite-difference Hessian to precondition DFT's relaxation, 2 runs (2 atoms): 8 s each on 4 vCPUs (Intel Xeon).", "VASP, optB86b-vdW relaxation, 2 runs (2 atoms): 17 s (3,564 k-points, 3 steps) and 34 s (7,935 k-points, 4 steps) on 16 vCPUs (AMD EPYC).", "VASP, optB86b-vdW single point with band energies (2 atoms, 3,179 k-points, bands at 472 k-points): 18 s on 16 vCPUs (AMD EPYC).", "Together these used 26 vCPU-minutes."]}}